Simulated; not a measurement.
{"formula": "BaCa2F6", "space_group": "C2/m", "property": "electronic permittivity and Born charges", "method": {"name": "HSE06 perturbation theory, with the ions held, on the structure from r²SCAN", "program": "dft", "known_error": "In our tests of HSE06 on 19 crystals without moments, the electronic permittivity was typically 2% from the measured one, and at worst 35% too low."}, "notes": ["The indices and the reflectance, at normal incidence, hold well below the gap and above the vibrations, and the polarisability is by Clausius and Mossotti's relation. A single permittivity is a mean over directions, and the single index and the reflectance follow from the mean electronic permittivity. The principal indices are listed lowest first, and the birefringence is their spread.", "Tensors have x along a and y in the plane of a and b, and a Born tensor is that of the atom at its site's listed position, with a row for each direction of the field. An element's sites are numbered in the structure's order.", "The structure's stability wasn't tested in HSE06.", "The remaining notes are on the crystal's structure and ground state.", "The gap of a halide in r²SCAN is typically 25 to 35% too narrow, by our tests."], "structure": {"cell": {"a": 11.56, "b": 4.328, "c": 7.961, "beta": 119.57}, "sites": [["Ba", "2a", 0, 0, 0], ["Ca", "4i", 0.1757, 0, 0.6037], ["F", "4i", 0.0165, 0, 0.6836], ["F", "4i", 0.2668, 0, 0.3993], ["F", "4i", 0.3519, 0, 0.8931]], "relaxed_in": "r²SCAN", "starting_structure": "a calculated one from the Alexandria database"}, "values": {"electronic_permittivity": 1.92, "refractive_index": 1.39, "principal_refractive_indices": [1.374, 1.391, 1.394], "birefringence": 0.02, "reflectance_below_the_gap": 0.026, "electronic_polarisability_Å3_per_formula_unit": 9.72, "electronic_permittivity_tensor": [[1.9, 0, 0.02], [0, 1.93, 0], [0.02, 0, 1.94]], "born_charges_e": [{"site": "Ba", "mean": 2.51, "tensor": [[2.15, 0, -0.07], [0, 2.79, 0], [0, 0, 2.57]]}, {"site": "Ca", "mean": 2.25, "tensor": [[2.33, 0, 0.13], [0, 2.15, 0], [0.07, 0, 2.26]]}, {"site": "F1", "mean": -1.17, "tensor": [[-1.42, 0, 0.16], [0, -0.7, 0], [0.18, 0, -1.39]]}, {"site": "F2", "mean": -1.13, "tensor": [[-0.99, 0, 0.06], [0, -1.43, 0], [0.08, 0, -0.96]]}, {"site": "F3", "mean": -1.2, "tensor": [[-1.0, 0, -0.31], [0, -1.41, 0], [-0.33, 0, -1.2]]}]}, "ground_state": {"method": "r²SCAN", "program": "dft", "energy_above_hull_meV_per_atom": 98, "magnetic_order": "none"}, "run_times": {"this_property": ["HSE06 single point (9 atoms, 24 k-points): 9 s on 16 vCPUs (Intel Xeon).", "HSE06 DFPT permittivity and Born charges with their ground state (9 atoms, 24 k-points, further k-points of its own for the field's response): 46 s on 16 vCPUs (Intel Xeon).", "Together these used 15 vCPU-minutes."]}}